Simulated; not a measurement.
{"formula": "Mo3Se4", "space_group": "R-3", "property": "optical response and colour of a metal", "method": {"name": "r²SCAN", "program": "dft", "known_error": "In our tests on 21 metals, its reflectance near 633 nm missed the measured one by 4 percentage points in the median, but by 19 to 28 in copper, TiN and AuAl₂, and in an earlier test by 38 in VN."}, "notes": ["The spectrum is that of independent particles, without local fields or spin–orbit coupling. The free electrons' damping isn't calculated, but taken as 0.1 eV. The transitions between bands are smeared by 0.1 eV, and their lifetimes, which would smooth peaks and dips, are left out.", "A reflectance is a flat surface's at normal incidence, and the colour is that of its mirror reflection in daylight. They and ε are means over polarisations. The film is free-standing and has that mean ε, and the sunlight is AM1.5G. The sphere is far smaller than the wavelength, and a value for a range is a mean over photon energy. The dip is the lowest clear local minimum from 390 to 750 nm, and its place is only rough.", "The lowest plasmon is taken as the first energy at which ε₁ rises through zero with an ε₂ under 2, or under 5 if that zero is sharp. The strongest peak of energy loss can lie far higher. Over 8 eV ε₁ often grazes zero, so the plasmon can be many eV wide, and another zero could have counted. Its energy hasn't been tested against measurement."], "caution": "The crystal's structure or ground state is in some doubt; see the notes after the results.", "values": {"unscreened_plasma_energy_of_free_electrons_eV": 0.96, "least_unscreened_plasma_energy_over_polarisations_eV": 0.67, "polarisation_of_plasmon_and_onset": "across c", "lowest_plasmon_eV": 22.34, "interband_onset_eV": null, "reflectance_percent": {"450 nm": 37, "550 nm": 38, "633 nm": 42, "650 nm": 42}, "permittivity_at_633_nm": {"ε1": 15, "ε2": 13}, "dip_in_reflectance": {"wavelength_nm": 480, "reflectance_percent": 35}, "interband_ε2": {"0.5 eV": 35, "0.75 eV": 15, "1 eV": 7.7, "1.25 eV": 5.7, "1.5 eV": 4.1, "2 eV": 13, "3 eV": 12, "5 eV": 12}, "colour_CIELAB": {"L*": 69, "a*": 3, "b*": 2, "C*": 4}, "sunlight_absorbed_by_an_opaque_piece_percent": 63, "daylight_through_a_10_nm_film_percent": 35, "width_of_hyperbolic_range_eV": 0.0, "absorption_of_a_small_sphere_in_water_um2_per_um3": {"400 to 700 nm": 8.6, "700 to 1350 nm": 4.5}, "mean_interband_ε2_from_800_to_2500_nm": 11}, "structure": {"cell": {"a": 9.735, "c": 11.356}, "sites": [["Mo", "18f", 0.0149, 0.164, 0.3994], ["Se", "6c", 0, 0, 0.2206], ["Se", "18f", 0.0118, 0.3753, 0.2501]], "relaxed_in": "r²SCAN", "starting_structure": "a measured one from the Crystallography Open Database"}, "ground_state": {"method": "r²SCAN", "program": "dft", "energy_above_hull_meV_per_atom": 38, "magnetic_order": "none"}, "notes_on_the_results": {"notes": ["The free electrons' plasma energy is 0.96 eV (1.1 across c and 0.7 along c). The plasmon is given for light polarised across c, where the crystal conducts best. That polarisation's ε₁ first rises through zero at 0.79 eV, but with an ε₂ of 15 that is too damped to count as a plasmon. The lowest zero that is sharp, or has little loss, is the plasmon at 22.34 eV.", "Up to 8 eV, the mean ε₂ of the transitions between bands has local peaks of 13 at 2.0 eV and 14 at 3.4 eV. For light polarised across c, the ε₂ of the transitions between bands is already over 1 at 0.3 eV, the lowest energy that is looked at, so no onset is given. A clear window, in which it stays under 1 just above the plasmon, is looked for only where the plasmon lies under 5 eV.", "At 633 nm, depending on the polarisation, it reflects 44% across c and 39% along c, a contrast of 5 points.", "Between 0.5 and 5 eV, a small sphere of it in water absorbs with its most prominent peak at 0.95 eV, where its cross-section for each volume is 7.7 μm² per μm³ and ε is 1.9 + 10i for the polarisation that absorbs most. By 5 eV that cross-section has risen further, to 40. The sphere's plasmon needs ε₁ near −3.5 and a small ε₂.", "From 4.97 eV to 5.18 eV, ε₁ is negative for one polarisation and positive for another, and that is the widest of several such stretches. But to count as hyperbolic it has to be larger in size than ε₂ in both, and no such range is 0.05 eV wide. Within that stretch it comes nearest at 5.08 eV, where ε is −1.0 + 12i across c and 0.79 + 12i along c.", "The remaining notes are on the crystal's structure and ground state.", "Its volume ends 5% larger than in the measured structure from which it began, which is beyond the usual error."]}, "run_times": {"this_property": ["r²SCAN single point with independent-particle optics (14 atoms, 196 k-points, 118 empty bands): 1.7 h on 16 vCPUs (AMD EPYC)."]}}